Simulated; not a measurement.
{"formula": "Au6InSn", "space_group": "P4/mmm", "property": "optical response and colour of a metal", "method": {"name": "r²SCAN", "program": "dft", "known_error": "In our tests on 21 metals, its reflectance near 633 nm missed the measured one by 4 percentage points in the median, but by 19 to 28 in copper, TiN and AuAl₂, and in an earlier test by 38 in VN."}, "notes": ["The spectrum is that of independent particles, without local fields or spin–orbit coupling. The free electrons' damping isn't calculated, but taken as 0.1 eV. The transitions between bands are smeared by 0.1 eV, and their lifetimes, which would smooth peaks and dips, are left out.", "A reflectance is a flat surface's at normal incidence, and the colour is that of its mirror reflection in daylight. They and ε are means over polarisations. The film is free-standing and has that mean ε, and the sunlight is AM1.5G. The sphere is far smaller than the wavelength, and a value for a range is a mean over photon energy.", "r²SCAN puts the filled d bands of Au too high, so any transitions from them begin too low, in a true metal by some tenths of an eV.", "The lowest plasmon is taken as the first energy at which ε₁ rises through zero with an ε₂ under 2, or under 5 if that zero is sharp."], "caution": "The crystal's structure or ground state is in some doubt; see the notes after the results.", "values": {"unscreened_plasma_energy_of_free_electrons_eV": 6.56, "least_unscreened_plasma_energy_over_polarisations_eV": 6.05, "polarisation_of_plasmon_and_onset": "across c", "lowest_plasmon_eV": null, "interband_onset_eV": null, "reflectance_percent": {"450 nm": 60, "550 nm": 71, "633 nm": 80, "650 nm": 81}, "permittivity_at_633_nm": {"ε1": -17, "ε2": 10}, "interband_ε2": {"0.5 eV": 117, "0.75 eV": 68, "1 eV": 34, "1.25 eV": 23, "1.5 eV": 20, "2 eV": 9.2, "3 eV": 7.6, "5 eV": 5.3}, "plasmonic_quality_−ε1/ε2_at_633_nm": 1.7, "colour_CIELAB": {"L*": 88, "a*": 3, "b*": 10, "C*": 10}, "sunlight_absorbed_by_an_opaque_piece_percent": 22, "daylight_through_a_10_nm_film_percent": 34, "width_of_hyperbolic_range_eV": 0.0, "absorption_of_a_small_sphere_in_water_um2_per_um3": {"400 to 700 nm": 22, "700 to 1350 nm": 2.2}, "mean_interband_ε2_from_800_to_2500_nm": 47}, "structure": {"cell": {"a": 4.198, "c": 8.488}, "sites": [["Au", "1a", 0, 0, 0], ["Au", "1b", 0, 0, 0.5], ["Au", "4i", 0, 0.5, 0.2457], ["In", "1c", 0.5, 0.5, 0], ["Sn", "1d", 0.5, 0.5, 0.5]], "relaxed_in": "r²SCAN", "starting_structure": "a calculated one from the Alexandria database"}, "ground_state": {"method": "r²SCAN", "program": "dft", "energy_above_hull_meV_per_atom": 69, "magnetic_order": "none"}, "notes_on_the_results": {"notes": ["The free electrons' plasma energy is 6.56 eV (6.8 across c and 6.1 along c). The plasmon is given for light polarised across c, where the crystal conducts best. That polarisation's ε₁ first rises through zero at 9.93 eV, but with an ε₂ of 2.3 that is too damped to count as a plasmon. With such a loss a zero counts only if its width is under a fifth of its energy, and this one's width is 9.60 eV. That polarisation has no plasmon up to 23 eV.", "For light polarised across c, the ε₂ of the transitions between bands is already over 1 at 0.3 eV, the lowest energy that is looked at, so no onset is given.", "The absorption of a small sphere of it in water has no strong, clear peak between 0.5 and 5 eV, but rises to 86 μm² per μm³ by 5 eV. The sphere's plasmon needs ε₁ near −3.5 and a small ε₂.", "The remaining notes are on the crystal's structure and ground state.", "Another structure of this formula, one from Alexandria in space group I4/mmm, lies 31 meV per atom below the crystal."]}, "run_times": {"this_property": ["r²SCAN single point with independent-particle optics (8 atoms, 384 k-points, 192-point k-mesh for the optics, 117 bands, k·p interpolation between the k-points): 2.7 min on 4 vCPUs (Intel Xeon)."]}}